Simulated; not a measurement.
{"formula": "WOCl4", "space_group": "I4", "property": "a first look at the phonon spectrum and its stability", "method": {"name": "harmonic phonons in a learned potential, starting from the crystal as relaxed in r²SCAN+rVV10", "program": "the learned potential PET-MAD", "settings": {"potential": "PET-MAD"}, "run_in": "PET-MAD", "by_quantity": ["standard entropy: PET-MAD, harmonic, on a structure that the potential relaxed and DFT didn't, at 298 K", "heat capacity: PET-MAD, harmonic, at constant volume, on a structure that the potential relaxed and DFT didn't, at 298 K", "highest phonon at Γ without LO–TO splitting: PET-MAD, harmonic, on a structure that the potential relaxed and DFT didn't"], "in_general": "The potential, and not DFT, relaxes the crystal. Force constants come from moving each atom in a supercell. A potential has no electric fields or spins, so the LO–TO splitting is missing. In PET-MAD, 14 of 217 non-magnetic crystals known at room temperature have imaginary modes, and nine in ten of the stable ones' entropies lie within 8% of measured ones (CRC Handbook; Robie and Hemingway, 1995). The potential gives the forces, and no DFT is run. Our own scripts relax the crystal, and find the force constants and frequencies at the calculated wavevectors. phonopy interpolates, and the scripts sum over its modes.", "caveats": ["The potential has no electric fields, so a polar insulator's LO–TO splitting is missing, and the top of its spectrum may be too low. PET-MAD learned no dispersion forces, so the low modes that move whole layers, chains or molecules are unsure."]}, "notes": ["Dispersion: every mode's frequency in cm⁻¹ along three lines from Γ, in the reciprocal axes of the conventional cell, up to the wave that doubles the primitive cell. A point with * is interpolated."], "caution": "Some of these results are doubtful; see the notes after them.", "structure": {"cell": {"a": 8.429, "c": 3.901}, "sites": [["W", "2a", 0, 0, 0], ["O", "2a", 0, 0, 0.4438], ["Cl", "8c", 0.0705, 0.7396, 0.9256]], "relaxed_in": "r²SCAN+rVV10", "starting_structure": "a measured one from the Crystallography Open Database"}, "values": {"has_no_imaginary_phonon_by_a_learned_potential": true, "lowest_optical_phonon_at_Γ_(negative_if_imaginary)_by_a_learned_potential_in_cm⁻¹": 56, "highest_phonon_at_Γ_without_the_LO_shift_by_a_learned_potential_in_cm⁻¹": 842, "lowest_phonon_among_the_waves_that_double_the_cell_(negative_if_imaginary)_by_a_learned_potential_in_cm⁻¹": 16, "most_imaginary_phonon_(negative_or_0_if_there_is_none)_by_a_learned_potential_in_cm⁻¹": 0, "top_of_the_phonon_spectrum_by_a_learned_potential_in_cm⁻¹": 983, "mean_phonon_frequency_by_a_learned_potential_in_cm⁻¹": 232, "ratio_of_the_lowest_phonon_gap's_upper_edge_to_its_lower_(1_if_there_is_no_gap)_by_a_learned_potential": 1.16, "zero-point_energy_by_a_learned_potential_in_meV_per_atom": 43.1, "vibrational_entropy_at_298_K_by_a_learned_potential_in_J/(K·mol_of_atoms)": 33.8, "harmonic_heat_capacity_at_298_K_by_a_learned_potential_in_J/(K·mol_of_atoms)": 21.8}, "notes_on_the_results": {"notes": ["Harmonic phonons in the learned potential PET-MAD, which learned r²SCAN, from moving each atom in a supercell at least 17 Å across. The potential itself relaxed the crystal, to 25.33 Å³ per atom (10% more than in r²SCAN+rVV10), and every value here is for that structure, which DFT didn't relax. The potential has no electric fields, so a polar insulator's LO–TO splitting is missing, and the top of its spectrum may be too low. PET-MAD learned no dispersion forces, so the low modes that move whole layers, chains or molecules are unsure.", "Structure as PET-MAD, and not DFT, relaxed it: {\"group\": \"I4\", \"cell\": {\"a\": 8.758, \"c\": 3.962}, \"sites\": [[\"W\", \"2a\", 0, 0, 0], [\"O\", \"2a\", 0, 0, 0.4344], [\"Cl\", \"8c\", 0.0655, 0.7493, 0.9196]]} Neighbours: W has 2 O at 1.72 and 2.24 Å and 4 Cl at 2.29 Å [WO₂Cl₄ octahedron, uneven bonds, angles 82 to 98°]. O has 2 W at 1.72 and 2.24 Å (180° apart). Cl has 1 W at 2.29 Å. The shortest W–W distance is 3.96 Å.", "Stability: no mode is imaginary at the wavevectors that were calculated. Between them the interpolation dips to 10i cm⁻¹ in a few modes, which is probably its own error.", "At Γ the optical modes are at 56, 102, 122 (×2), 144 (×2), 167, 209, 319 (×2), 322, 360 (×2), 388 and 842 cm⁻¹. The whole spectrum's top is 983 cm⁻¹.", "On the zone's boundary, where a wave doubles the cell, the lowest mode at each point is 16 cm⁻¹ at q = (1/2, 1/2, 0), 29 cm⁻¹ at q = (0, 0, 1) ≡ (1, 0, 0) and 46 cm⁻¹ at q = (1/2, 0, 1/2). The softest has 55% of its kinetic energy on W and 40% on Cl, and moves the atoms mostly perpendicular to c. Here q is in the reciprocal axes of the conventional cell. After ≡ comes the shortest equivalent wavevector.", "Branches, with each element's share of their kinetic energy: 7 from 0 to 123 cm⁻¹ (76% Cl, 21% W); 2 from 142 to 159 cm⁻¹ (77% Cl, 22% W); 1 from 167 to 180 cm⁻¹ (49% W, 48% Cl); 1 from 205 to 209 cm⁻¹ (100% Cl); 3 from 315 to 334 cm⁻¹ (57% O, 38% Cl); 3 from 348 to 395 cm⁻¹ (84% Cl, 14% W); 1 from 842 to 983 cm⁻¹ (93% O). The widest gap between them spans 447 cm⁻¹. The lowest gap runs from 123 to 142 cm⁻¹, and the frequency of its upper edge is 1.16 times that of its lower edge.", "The mean frequency is 232 cm⁻¹. By element it is 160 for W, 485 for O and 186 for Cl. At 298 K the root-mean-square displacement along one axis, averaged over all directions, is 0.226 Å for W, 0.254 Å for O and 0.261 Å for Cl. No displacement here counts as a value, and each may be far off, since they rest on the longest waves, which the interpolation makes too soft.", "The zero-point energy is 43.1 meV per atom, and the vibrational free energy, with it, is −15 meV per atom at 298 K, −149 at 600 K and −383 at 1000 K. At 298 K the entropy is 33.8 and the heat capacity at constant volume 21.8 J/(K·mol of atoms), which is 87% of 3R. These leave out anharmonicity, thermal expansion and any part of the electrons or spins.", "Along (ζ, 0, 0), ζ = 0: 0 (×3), 56, 102, 122 (×2), 144 (×2), 167, 209, 319 (×2), 322, 360 (×2), 388, 842; ζ = 1/4*: 10i, 5, 10, 53, 101, 122, 122, 144, 145, 168, 209, 318, 320, 323, 362, 366, 389, 842; ζ = 1/2*: 5i, 13, 17, 50, 101, 121, 121, 145, 146, 169, 208, 319, 322, 328, 367, 376, 389, 843; ζ = 3/4*: 21, 28, 30, 46, 100, 121, 121, 147, 147, 169, 206, 322, 323, 332, 375, 380, 387, 843; ζ = 1: 29, 37 (×2), 42, 100, 121 (×2), 148 (×2), 169, 205, 323 (×2), 334, 379 (×2), 387, 844.", "Along (ζ, ζ, 0), ζ = 0: as above; ζ = 1/8*: 9i, 7, 9, 54, 101, 121, 122, 143, 145, 168, 209, 318, 320, 323, 359, 364, 389, 842; ζ = 1/4*: 3, 12, 18, 52, 101, 121, 122, 143, 147, 168, 208, 317, 323, 324, 357, 375, 390, 842; ζ = 3/8*: 14, 18, 28, 50, 101, 120, 123, 143, 148, 168, 208, 315, 325, 327, 354, 384, 393, 843; ζ = 1/2: 16, 21, 33, 49, 101, 120, 123, 142, 149, 168, 208, 315, 326, 328, 353, 386, 395, 843.", "Along (0, 0, ζ), ζ = 0: as above; ζ = 1/4*: 33, 33, 54, 88, 95, 95, 101, 154, 155, 175, 209, 317 (×2), 320, 357, 357, 385, 950; ζ = 1/2*: 46, 47, 51, 70, 71, 100, 119, 157, 158, 179, 208, 317, 317, 322, 351, 352, 385, 982; ζ = 3/4*: 31, 32, 45, 85, 99, 100, 100, 156, 156, 170, 206, 319, 319, 331, 368, 369, 385, 939; ζ = 1: 29, 37 (×2), 42, 100, 121 (×2), 148 (×2), 169, 205, 323 (×2), 334, 379 (×2), 387, 844."], "on_the_method": {"caveats": ["Stability: no mode is imaginary at the wavevectors that were calculated. Between them the interpolation dips to 10i cm⁻¹ in a few modes, which is probably its own error."]}}, "run_times": {"this_calculation": ["The learned potential PET-MAD, relaxation, and finite-displacement phonons in a supercell (144 atoms, 36 displacements): 32 s on 4 vCPUs (AMD EPYC).", "phonopy, phonon spectrum and thermal properties from given force constants (6 atoms): 2 s on 4 vCPUs (AMD EPYC).", "phonopy, phonon dispersion from given force constants (6 atoms): 1 s on 4 vCPUs (AMD EPYC).", "Together these used 2.3 vCPU-minutes."]}}